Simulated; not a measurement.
{"formula": "PbTe", "space_group": "Fm-3m", "property": "point defect", "of": {"defect": "interstitial Pb"}, "method": {"name": "r²SCAN+rVV10 supercell at one k-point, searched from several starting structures in PBEsol, corrected for its size, and set against HSE06's band edges", "program": "VASP 6.6.1, with our DFT code for the band edges and the permittivity, and pydefect 0.10.1 for the correction", "known_error": "This sort of defect wasn't checked systematically, but donors' levels deeper than 0.1 eV were 0.4 eV from measured ones on average, and anion vacancies' 0.6 eV; formation energies were 0.5 eV off for Schottky and Frenkel pairs, nearly all in halides, and a like calculation of neutral oxygen vacancies was 0.8 eV off."}, "notes": ["Charges from +4 to 0 were calculated, in a supercell of 54 atoms whose images lie 13.8 Å apart. There, at one mean-value k-point, away from Γ, VASP relaxed nine defect structures with PBEsol, and then, with r²SCAN+rVV10, the best at each charge that the defect held. A relaxation stops, often at its first step in the second functional, once it is predicted to gain under 4 meV more in the first or 8 meV in the second, and that gain is counted. One that runs out of steps may have up to 50 meV left. The size correction (after Kumagai and Oba) uses a static permittivity of over 200.", "The remaining notes are on the crystal's structure and ground state.", "The ground state's two gaps alone don't show whether spin–orbit coupling has inverted the bands.", "Without spin–orbit coupling, the gap in r²SCAN+rVV10 of a compound of Pb, Bi or Po can be far wider than the real one, as it is in PbTe and Bi₂Te₃.", "With spin–orbit coupling a gap in r²SCAN+rVV10 is usually too narrow, unless the bands are inverted, so it needn't be nearer the real one than the gap without."], "caution": "Some of these results are doubtful; see the notes after them.", "structure": {"cell": {"a": 6.491}, "sites": [["Pb", "4a", 0, 0, 0], ["Te", "4b", 0.5, 0.5, 0.5]], "relaxed_in": "r²SCAN+rVV10", "starting_structure": "a calculated one from the Materials Project"}, "values": {"host_band_gap_eV": 1.15, "stable_charges": [2, 0], "further_charges_may_be_stable": true, "transition_levels": [{"charges": "+2/0", "above_valence_band_eV": 0.99, "below_conduction_band_eV": 0.16}], "formation_energy_with_fermi_level_at_valence_band_top_eV": {"+4": 0.73, "+3": 0.67, "+2": 0.55, "+1": 1.65, "0": 2.53}, "formation_energy_with_fermi_level_in_mid_gap_eV": 1.7, "growth_for_these_energies": {"favours_the_defect": "most", "chemical_potentials_from_elements_at_0_K_eV": {"Pb": 0.0}, "in_equilibrium_with": ["elemental Pb"]}, "opposite_growth": {"chemical_potentials_from_elements_at_0_K_eV": {"Pb": -0.98}, "in_equilibrium_with": ["elemental Te"], "adds_to_formation_energy_eV": 0.98}, "capture_of_a_carrier": {"charge_before": 0, "captures": "hole", "zero_phonon_line_eV": 0.88, "relaxation_energy_eV": 0.21, "mean_phonon_energy_meV": 9, "huang_rhys_factor": null, "classical_barrier_to_nonradiative_capture_eV": 0.56, "emission_peak_if_radiative_eV": 0.68, "emission_width_at_300_K_eV": 0.24}}, "ground_state": {"method": "r²SCAN+rVV10", "program": "our DFT code", "energy_above_hull_meV_per_atom": 0, "magnetic_order": "none"}, "notes_on_the_results": {"notes": ["Aligned by the mean electrostatic potential, HSE06's valence-band top lies 0.13 eV below r²SCAN+rVV10's, and its conduction-band bottom 0.01 eV above r²SCAN+rVV10's, whose gap is 1.02 eV with the supercell's settings. These values leave out spin–orbit coupling, which narrows the ground state's gap by 0.93 eV. Unless it is said below, a deep level stays put while those edges move, so its depth changes by that edge's shift.", "The level (+2/0) takes more than one electron at once (negative U), and there the charge +1 lies 0.11 eV higher.", "At a charge of +2, it has 4 Te at 3.05 to 3.11 Å and 4 Pb at 3.23 to 3.28 Å. At a charge of 0, it has 3 Te at 2.99 to 3.08 Å and 4 Pb at 3.00 to 3.44 Å, and one Pb atom has moved 1.2 Å away from it.", "At a charge of 0 the defect can capture a hole from the valence-band top, which frees 0.88 eV. The atoms then move, by 20.2 amu^½ Å in mass-weighted distance, and give 0.21 eV to phonons, so the emission peaks at 0.68 eV. Of that relaxation, 0.06 eV is the correction for the cell's size, mostly for the ions' polarisation beyond it. The motion and its forces are only those within the cell. By the forces that set off that motion, the phonons' mean energy is 9 meV, and so the Huang–Rhys factor is 23. That makes the band 0.10 eV wide at half its height in the cold, and 0.24 eV at 300 K. The two states' parabolas cross 0.56 eV up, which is the classical barrier to capture without light. Any error in HSE06's gap passes into these energies. This capture is at the level (+1/0), 0.88 eV above the valence-band top and 0.27 eV below the conduction-band bottom. That isn't among the levels above, since the state at a charge of +1 misses being stable by 0.11 eV where it comes nearest. In that state, with one unpaired electron and 31% of the atoms' spin on two Pb, it has 4 Te at 3.04 to 3.21 Å and 4 Pb at 3.15 to 3.29 Å. Stiff modes rule the phonons' mean energy, and far softer ones the atoms' motion, so that Huang–Rhys factor can't be trusted. In our tests in GaN, this method's emission peaks were 0.15 to 0.9 eV too low.", "No run was made at a negative charge, since the search stops where PBEsol shows no level of the defect's own for more electrons, so such a state isn't ruled out. Not every starting structure settled in the search for a distortion that traps an electron at a charge of +4, so a lower state at a charge of +3 may have been missed.", "At a charge of +4 and +3, where it isn't stable, the last carriers may be the band's own, which only so small a cell holds near the defect. Each charge's spin was chosen at a k-point that splits degenerate levels, and in PBEsol unless another came close there, so a higher one may be the true one. Only the nearest neighbours are listed, so longer bonds may be left out.", "The remaining notes are on the crystal's structure and ground state.", "The crystal's relaxation moved far from the starting structure.", "The crystal's relaxation began in space group Pnma with 8 atoms in the primitive cell, and ended within 0.03 Å of the higher symmetry of space group Fm-3m."]}, "run_times": {"this_property": ["Our DFT code, r²SCAN single point, 2 runs (2 atoms): 3 s (8×8×8 k-mesh) and 6 s (5×5×5 k-mesh) on 4 vCPUs (Intel Xeon).", "Our DFT code, r²SCAN single point with band energies, 3 runs (2 atoms): from 3 s (5×5×5 k-mesh, bands at 47 k-points) to 6 s (5×5×5 k-mesh, bands at 13 k-points) on 4 vCPUs, summing to 13 s.", "Our DFT code, HSE06 single point with band energies (2 atoms, 6×6×6 k-mesh, bands at 1 k-point): 8 s on 16 vCPUs (AMD EPYC).", "Our DFT code, r²SCAN DFPT Γ-point phonons, permittivity and Born charges with their ground state (2 atoms, 7×7×7 k-mesh, 11×11×11 k-mesh for the density and further k-points of its own for the field's response): 46 s on 4 vCPUs (AMD EPYC).", "Our DFT code, r²SCAN DFPT Γ-point phonons with their ground state (2 atoms, 11×11×11 k-mesh): 12 s on 4 vCPUs (AMD EPYC).", "pydefect, finite-size charge corrections, 14 runs: 2 to 4 s each on 4 vCPUs (AMD EPYC), summing to 41 s.", "Its runs, timed or not, include those on the perfect crystal, and any on an element, but not those behind its hull of competing phases."]}}